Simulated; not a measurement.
{"formula": "K3NdP2S8", "space_group": "P2_1/c", "property": "electric field gradients and quadrupole couplings", "method": {"name": "r²SCAN+rVV10", "program": "our DFT code", "known_error": "In our tests on 74 crystals, 83 quadrupole couplings of various elements lay typically 10% from the measured ones, and within 25% four times in five, though small ones can be far off."}, "notes": ["The gradients are for atoms at rest. Vzz is the tensor's principal value of largest size. A coupling is the size of eQVzz/h, for the isotope's tabulated quadrupole moment Q (Stone, IAEA, INDC(NDS)-0833, 2021). A site's number counts its element's sites in the structure's order.", "Any hyperfine field from the 4f moments of Nd is left out.", "The remaining notes are on the crystal's structure and ground state.", "Nd is calculated as trivalent, with its 4f electrons held in the core, so their moment and levels are left out. Its PAW file is pslibrary's, regenerated with an added f projector that was set by agreement with VASP.", "The gap in r²SCAN+rVV10 is usually too narrow, but the 4f levels that are left out, above all Pr's and Tb's, can really lie inside a wide gap, and make the real one narrower still."], "caution": "Some of these results are doubtful; see the notes after them.", "structure": {"cell": {"a": 9.086, "b": 16.766, "c": 9.46, "beta": 89.63}, "sites": [["K", "4e", 0.1221, 0.2127, 0.1239], ["K", "4e", 0.2321, 0.0298, 0.5164], ["K", "4e", 0.3801, 0.7056, 0.8734], ["Nd", "4e", 0.2735, 0.5151, 0.4714], ["P", "4e", 0.0247, 0.5986, 0.724], ["P", "4e", 0.4927, 0.1024, 0.2486], ["S", "4e", 0.0423, 0.0225, 0.181], ["S", "4e", 0.0671, 0.6259, 0.9262], ["S", "4e", 0.1621, 0.66, 0.5908], ["S", "4e", 0.189, 0.1278, 0.8205], ["S", "4e", 0.2875, 0.6179, 0.2211], ["S", "4e", 0.3737, 0.1777, 0.3679], ["S", "4e", 0.4481, 0.5177, 0.7602], ["S", "4e", 0.461, 0.1241, 0.0358]], "relaxed_in": "r²SCAN+rVV10", "starting_structure": "a measured one from the Crystallography Open Database"}, "values": {"sites": {"K1": {"Vzz_1e21_V_per_m2": 2.08, "asymmetry": 0.27, "Vzz_axis": "at 83° to its shortest bond (to S)", "isotope": "39K", "quadrupole_coupling_size_MHz": 3.03, "highest_NQR_line_MHz": 1.53}, "K2": {"Vzz_1e21_V_per_m2": -1.17, "asymmetry": 0.43, "Vzz_axis": "at 28° to its shortest bond (to S)", "isotope": "39K", "quadrupole_coupling_size_MHz": 1.71, "highest_NQR_line_MHz": 0.881}, "K3": {"Vzz_1e21_V_per_m2": 1.5, "asymmetry": 0.79, "Vzz_axis": "at 68° to its shortest bond (to S)", "isotope": "39K", "quadrupole_coupling_size_MHz": 2.19, "highest_NQR_line_MHz": 1.2}, "Nd": {"Vzz_1e21_V_per_m2": null}, "P1": {"Vzz_1e21_V_per_m2": -1.81, "asymmetry": 0.93}, "P2": {"Vzz_1e21_V_per_m2": -1.61, "asymmetry": 0.81}, "S1": {"Vzz_1e21_V_per_m2": 17.0, "asymmetry": 0.18, "isotope": "33S", "quadrupole_coupling_size_MHz": 28.5, "highest_NQR_line_MHz": 14.3}, "S2": {"Vzz_1e21_V_per_m2": 18.9, "asymmetry": 0.08, "isotope": "33S", "quadrupole_coupling_size_MHz": 31.8, "highest_NQR_line_MHz": 15.9}, "S3": {"Vzz_1e21_V_per_m2": 17.7, "asymmetry": 0.18, "isotope": "33S", "quadrupole_coupling_size_MHz": 29.7, "highest_NQR_line_MHz": 14.9}, "S4": {"Vzz_1e21_V_per_m2": 17.3, "asymmetry": 0.14, "isotope": "33S", "quadrupole_coupling_size_MHz": 29.0, "highest_NQR_line_MHz": 14.6}, "S5": {"Vzz_1e21_V_per_m2": 17.2, "asymmetry": 0.24, "isotope": "33S", "quadrupole_coupling_size_MHz": 28.8, "highest_NQR_line_MHz": 14.6}, "S6": {"Vzz_1e21_V_per_m2": 18.7, "asymmetry": 0.08, "isotope": "33S", "quadrupole_coupling_size_MHz": 31.5, "highest_NQR_line_MHz": 15.7}, "S7": {"Vzz_1e21_V_per_m2": 17.1, "asymmetry": 0.06, "isotope": "33S", "quadrupole_coupling_size_MHz": 28.7, "highest_NQR_line_MHz": 14.4}, "S8": {"Vzz_1e21_V_per_m2": 15.8, "asymmetry": 0.12, "isotope": "33S", "quadrupole_coupling_size_MHz": 26.5, "highest_NQR_line_MHz": 13.3}}}, "ground_state": {"method": "r²SCAN+rVV10", "program": "our DFT code", "energy_above_hull_meV_per_atom": 0, "magnetic_order_without_4f_moments": "none"}, "notes_on_the_results": {"notes": ["In 10²¹ V/m², Vzz comes out as −9.21 (asymmetry 0.27) at Nd. That isn't given as a value, since the 4f electrons are frozen as a round shell, which leaves out their own gradient.", "Where the asymmetry is near 1, Vzz's sign and axis say little."]}, "run_times": {"this_property": ["Our DFT code, r²SCAN+rVV10 single point with electric field gradients (56 atoms, 36 k-points): 49 s on 16 vCPUs (AMD EPYC)."]}}